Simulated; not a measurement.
{"formula": "W2IrB2", "space_group": "Immm", "property": "relaxed structure and formation energy", "method": {"name": "r²SCAN", "program": "our DFT code", "known_error": "On alloys and other crystals with few anions or none in our tests, it missed measured formation enthalpies by 0.05 eV per atom and volumes by 1.5% on average. Its competing phases and elements may have used any of our builds. Put on one zero, their energies agreed within 0.13 meV per atom in nine of ten, but about one magnetic run in fifty ended in another state."}, "notes": ["A learned potential took the relaxation's first steps, and DFT finished it. No distortion of lower symmetry was looked for, except any that an order of spins or orbitals brings, so the crystal may be unstable against one.", "The values with spin–orbit coupling rest on a further run, with no atom moved. All the others leave it out. In our tests on six compounds, our DFT code and VASP differed by 0.01 eV per atom on average in the coupling's effect on the formation energy.", "The hull is built from a list of measured and predicted phases of these elements, in the same method. Most of those were relaxed by a learned potential and then loosely by DFT, which in a few left the potential's cell as it was.", "In our tests the cohesive energies of 22 transition metals missed by 0.4 eV per atom on average, and a compound carries its elements' errors in proportion.", "The states at the Fermi level are averaged over about 0.1 eV.", "The formation energy is relative to bcc W, fcc Ir and α-rhombohedral B.", "Our list of phases has no other structure of this formula, so none was compared."], "structure": {"cell": {"a": 3.243, "b": 4.734, "c": 7.361}, "sites": [["W", "4i", 0, 0, 0.3057], ["Ir", "2b", 0, 0.5, 0.5], ["B", "4g", 0, 0.3118, 0]], "relaxed_in": "r²SCAN", "before_relaxation": {"source": "a calculated one from the Alexandria database", "space_group": "Immm", "cell": {"a": 3.268, "b": 4.757, "c": 7.423}, "sites": [["W", "4i", 0, 0, 0.3053], ["Ir", "2b", 0, 0.5, 0.5], ["B", "4g", 0, 0.3123, 0]]}}, "values": {"formation_energy_eV_per_atom": -0.321, "energy_above_hull_meV_per_atom": 56, "cohesive_energy_eV_per_atom": 7.41, "band_gap_eV": 0.0, "states_at_fermi_level_per_eV_per_atom": 0.36, "unenhanced_sommerfeld_coefficient_mJ_per_K2_per_mol_of_atoms": 0.85, "density_g_per_cm3": 17.09, "volume_Å3_per_atom": 11.3, "magnetic_order": "none", "formation_energy_with_spin_orbit_eV_per_atom": -0.298, "band_gap_with_spin_orbit_eV": 0.0, "states_at_fermi_level_with_spin_orbit_per_eV_per_atom": 0.36, "dimensions_of_bonding": 3, "is_polar": false, "nearest_neighbours_Å": {"B–B": 1.78, "Ir–B": 2.19, "W–B": 2.34}, "neighbours": {"W": "6 B (4 at 2.34 and 2 at 2.69 Å), 4 Ir at 2.77 Å and 7 W (1 at 2.86, 4 at 2.98 and 2 at 3.24 Å)", "Ir": "4 B at 2.19 Å and 8 W at 2.77 Å", "B": "1 B at 1.78 Å, 2 Ir at 2.19 Å and 6 W (4 at 2.34 and 2 at 2.69 Å)"}, "shortest_distances_of_other_pairs_Å": {"Ir–Ir": 3.24}, "lowest_mixture_of_other_formulas": [{"formula": "WB", "space_group": "I4_1/amd", "share_of_atoms": 0.633, "formation_energy_eV_per_atom": -0.379, "structure_is_from": "the Materials Project"}, {"formula": "WIr3", "space_group": "P6_3/mmc", "share_of_atoms": 0.2, "formation_energy_eV_per_atom": -0.367, "structure_is_from": "the Materials Project"}, {"formula": "W2Ir3B5", "space_group": "Imm2", "share_of_atoms": 0.167, "formation_energy_eV_per_atom": -0.378, "structure_is_from": "the Materials Project"}], "energy_above_that_mixture_meV_per_atom": 56}, "notes_on_the_results": {"notes": ["The relaxed crystal is itself among the listed phases, one built by analogy with a form of W₂CoB₂.", "No lower state came from starting with parallel or opposed spins."]}, "run_times": {"relaxation_and_ground_state": ["The learned potential PET-MAD, first guess at the structure, which DFT may not use (5 atoms): 11 s on 4 vCPUs (AMD EPYC).", "Our DFT code, r²SCAN single point, 7 runs: from 6 s (5 atoms, 147 k-points, spin-polarised) to 14 s (10 atoms, 288 k-points, spin-polarised, light settings) on 4 vCPUs (AMD EPYC), summing to 68 s.", "Our DFT code, r²SCAN single point, 3 runs (10 atoms, 288 k-points, spin-polarised, light settings): 7 to 8 s each on 16 vCPUs (AMD EPYC), summing to 23 s.", "Our DFT code, r²SCAN relaxation (5 atoms, 648 k-points, 6 steps): 12 s on 4 vCPUs (AMD EPYC).", "Our DFT code, r²SCAN single point with band energies (5 atoms, 864 k-points, bands at 555 k-points): 14 s on 4 vCPUs (AMD EPYC).", "Our DFT code, r²SCAN single point with density of states (5 atoms, 360 k-points, 2,880-point k-mesh for the density of states): 10 s on 4 vCPUs (AMD EPYC).", "Our DFT code, r²SCAN+SOC single point with density of states (5 atoms, 360 k-points, 2,880-point k-mesh for the density of states): 13 s on 16 vCPUs (AMD EPYC).", "Together these used 17 vCPU-minutes."]}}